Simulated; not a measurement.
{"material": "amorphous SiO₂/largely crystalline HfO₂ with an oxide layer of 50% Dy and 50% Zr, at 3.6×10¹⁴ cations/cm²", "family": "thinner and thicker dipole layers between amorphous silica and largely crystalline hafnia", "design": {"dopant": "Dy", "codopant": "Zr", "share": 50, "cations": 4}, "added_cations_1e14_per_cm2": {"Dy": 1.81, "Zr": 1.81}, "method": "Learned potentials made this structure. NEP89 quenched the two films, and PET-MAD relaxed them, and then, with every mass set to 25 u, melted the middle of the stack at 5000 K, held it at 3200 K for 4.5 ps, cooled it to 1400 K in 9 ps and then to 100 K, and relaxed it. r²SCAN in our DFT code at 500 eV (PAW, Γ point, dipole correction) then relaxed it for up to 12 steps, towards 0.12 eV/Å. Atoms tagged 0 stayed where the potentials put them, and those tagged 2 moved as one body. The undoped stacks' and crystalline oxides' values were calculated beforehand in our DFT code, with the same PAW files. A threshold shift is the vacuum step of a blank, which is the same stack with a layer of HfO₂, less this stack's. The learned potential is poor for open 4f shells, so it melted Y in place of Dy, and only the DFT relaxation tells the two apart. There Dy is trivalent, with its 4f electrons held in the core, so their levels are left out of the gap. The blank's layer has as many cations as this one. What HSE06 adds to the blank is taken from a blank with eight. No cell was tested for whether bonds still join the silica to the hafnia.", "check_against_measurements": "At this dose the method failed its check. With La, Al and Y, mean shifts from the blank were 0.165 V off, where predicting no shift gives 0.166, though the three came out in the measured order. From the stack with no layer, which wasn't the check's zero, they were 0.05 V off. The measured values were interpolated or scaled from other doses, and the other elements and quantities are unchecked at this one. Measured with Dy alone, in other stacks: about −0.25 V from a 1 nm cap, of which an unknown share reached the interface (Van Elshocht et al., Journal of Vacuum Science and Technology B 27, 209, 2009). No measured shift was compared for Zr.", "limits": "There is no silicon channel, gate metal or fixed charge, and the layer was put at the interface by hand. The potentials have no explicit long-range electrostatics. PET-MAD's energies favour large dipoles more than r²SCAN's do, so it probably exaggerates differences between layers. The slab's free faces can set its gap. The melt's height is fixed by an assumed volume for each oxide, which the added thickness mostly repeats.", "note": "This is one small glass. Its step scatters from glass to glass by 0.6 to 1.2 V, depending on the layer, so only the mean of many is a prediction. A state's shares are as our DFT code divides it among the atoms, and another division would give other shares.", "caution": "Some of these results are doubtful; see the notes after them.", "zero_of_the_shifts": "The blank only adds HfO₂ to HfO₂, which should shift nothing, yet its vacuum step lies 0.21 ± 0.05 V from that of the stack with no layer, for an unknown cause. So the zero of these shifts is unsure by about that much, and those from the blank were mostly more negative than the measured ones. This layer's mean shift is negative from the blank and positive from the stack with no layer, so the calculation doesn't show which way it moves a threshold.", "threshold_shift_of_all_cells_V": {"mean": -0.064, "standard_error": 0.065, "cells": 128, "mean_from_the_stack_with_no_layer": 0.15}, "r2SCAN": {"vacuum_step_hafnia_less_silica_eV": -1.748, "slab_gap_eV": 3.916, "highest_filled_state_shares": {"Si": 0.04, "O": 0.94, "Hf": 0.0, "Dy": 0.01, "Zr": 0.0}, "lowest_empty_state_shares": {"Si": 0.0, "O": 0.41, "Hf": 0.58, "Dy": 0.0, "Zr": 0.0}, "threshold_shift_V": 0.586, "largest_force_left_eV_per_angstrom": 0.091, "dopants": {"Dy": {"effective_coordination_number": 4.21, "oxygen_bond_angstrom": 2.195, "share_of_its_oxygens_on_Si": 0.7, "share_of_its_oxygens_on_Hf": 0.4}, "Zr": {"effective_coordination_number": 5.3, "oxygen_bond_angstrom": 2.087, "share_of_its_oxygens_on_Si": 0.08, "share_of_its_oxygens_on_Hf": 0.92}}, "Si_O_Si_bridges": 44, "oxygens_on_one_Si": 8, "O_O_bonds": 0}, "structure_from_the_learned_potentials": {"cell_angstrom": [10.5, 10.5, 28.0], "elements": "Si Si O O Si O O Si O Si Si Si O O O O Si Si O O O O Si O O O O O Si O Si O O O O O Si O Si O Si O O O O O O O O O Si O Si Si Si Si O Si O O O O O Si Si O O O O O O Si O Hf O Hf O O O O O O O O O Hf O Hf Hf O O O O O O Hf Hf O Hf Hf O O O O O O Hf Hf O Hf Hf Hf O O Hf O Hf O O Hf O Hf O O Hf Hf O Hf O O O O O O Hf O O O O Hf O Hf O O O Dy O O Dy O Zr O O O Zr", "tags": "01100001000110100010110101011010010101101011100000010111000111101101010122212111112121121221121211112112222111212221222222221211222111221122111111111111111", "positions_angstrom": [[4.136, 7.156, 6.38], [8.225, 7.913, 13.168], [5.332, 2.558, 10.201], [8.192, 3.64, 8.698], [0.783, 10.255, 6.032], [3.46, 0.611, 9.064], [5.888, 6.121, 8.598], [4.087, 6.206, 11.749], [10.328, 5.417, 7.976], [1.398, 2.364, 6.525], [1.23, 7.497, 5.951], [5.599, 8.926, 14.557], [10.363, 9.89, 11.714], [1.045, 3.868, 6.101], [2.76, 2.73, 10.343], [9.166, 0.664, 8.897], [3.33, 0.616, 7.456], [4.938, 7.411, 8.995], [5.016, 7.647, 15.433], [4.761, 0.127, 6.917], [6.14, 10.089, 15.545], [8.291, 8.309, 11.588], [5.347, 4.935, 7.576], [3.112, 0.348, 11.697], [4.253, 4.158, 8.485], [4.753, 6.154, 13.242], [7.31, 9.97, 7.133], [1.162, 6.116, 9.966], [9.802, 8.565, 11.048], [4.71, 5.647, 6.26], [8.599, 3.34, 10.237], [0.608, 2.029, 7.906], [0.932, 1.259, 5.396], [1.127, 0.675, 10.036], [3.703, 7.352, 7.938], [4.155, 4.793, 11.017], [5.804, 9.42, 7.201], [5.944, 3.352, 12.633], [9.176, 4.903, 12.638], [8.168, 1.87, 6.751], [10.489, 1.51, 9.302], [9.794, 10.191, 6.628], [5.708, 0.793, 12.127], [6.742, 8.258, 13.666], [2.537, 6.46, 12.22], [0.265, 6.257, 5.507], [1.03, 7.616, 7.58], [5.348, 8.243, 6.133], [2.071, 10.156, 7.05], [5.714, 8.797, 8.705], [7.937, 3.423, 7.124], [10.108, 2.765, 10.225], [8.584, 0.428, 7.375], [2.631, 1.104, 10.341], [4.108, 3.576, 9.985], [1.077, 6.188, 11.582], [6.418, 3.913, 6.948], [10.377, 4.962, 6.414], [2.784, 7.264, 5.523], [4.535, 7.294, 10.591], [0.265, 7.527, 11.95], [8.573, 4.698, 11.115], [7.71, 2.2, 10.968], [0.256, 6.779, 8.745], [4.298, 0.416, 12.819], [0.289, 5.038, 12.406], [2.973, 2.084, 6.827], [9.86, 7.92, 9.518], [0.846, 8.879, 5.18], [8.63, 3.883, 13.713], [8.918, 4.305, 6.17], [6.204, 2.238, 11.539], [3.556, 0.36, 22.755], [10.176, 7.357, 21.292], [6.042, 2.108, 20.992], [8.513, 5.676, 18.575], [6.04, 5.607, 20.999], [4.654, 3.903, 19.028], [5.354, 3.815, 15.474], [7.459, 7.596, 18.395], [1.84, 5.55, 17.076], [1.756, 7.394, 15.121], [0.791, 9.106, 21.0], [9.997, 2.136, 17.192], [0.789, 5.608, 21.005], [3.358, 6.253, 15.015], [0.966, 0.285, 15.121], [2.263, 2.108, 22.384], [5.87, 0.427, 17.357], [8.805, 3.856, 22.76], [8.766, 2.113, 20.796], [4.41, 9.467, 13.565], [1.99, 9.135, 17.099], [3.518, 2.115, 20.8], [7.442, 0.102, 18.544], [10.176, 3.858, 21.289], [3.227, 2.156, 18.693], [2.758, 4.441, 14.627], [0.611, 3.907, 17.508], [8.584, 2.068, 18.639], [6.041, 9.107, 20.997], [9.945, 7.328, 19.105], [9.903, 0.375, 19.152], [3.517, 9.106, 20.803], [3.554, 3.857, 22.758], [8.763, 5.606, 20.804], [2.262, 5.606, 22.389], [3.215, 9.242, 18.704], [4.714, 7.113, 19.153], [8.823, 9.108, 18.719], [2.262, 9.106, 22.387], [0.708, 0.347, 16.999], [8.805, 0.36, 22.75], [8.803, 7.357, 22.762], [7.511, 9.106, 22.385], [4.292, 5.768, 16.957], [10.179, 0.358, 21.283], [6.364, 3.856, 22.81], [3.513, 5.606, 20.802], [7.513, 2.108, 22.38], [3.553, 7.356, 22.757], [4.929, 0.358, 21.286], [6.366, 0.359, 22.81], [1.113, 3.856, 22.816], [3.179, 5.61, 18.702], [7.511, 5.606, 22.387], [6.948, 5.564, 17.037], [5.989, 3.799, 17.451], [1.116, 0.358, 22.81], [1.113, 7.359, 22.82], [6.363, 7.358, 22.812], [7.099, 2.13, 17.169], [4.848, 9.117, 17.559], [4.633, 0.502, 19.159], [4.925, 3.857, 21.285], [8.765, 9.104, 20.802], [2.066, 3.858, 18.984], [2.162, 7.39, 18.821], [0.791, 2.109, 20.997], [4.926, 7.355, 21.286], [2.1, 0.51, 18.662], [5.701, 7.239, 17.407], [9.85, 5.556, 17.113], [2.072, 2.485, 16.798], [9.966, 9.129, 17.071], [6.623, 4.735, 13.964], [9.922, 3.863, 19.143], [7.48, 3.894, 18.879], [0.717, 9.239, 13.656], [8.322, 6.255, 13.173], [0.858, 7.411, 17.168], [4.543, 2.029, 17.101], [9.32, 8.523, 14.143], [3.813, 1.472, 13.935], [3.561, 2.807, 15.309]]}, "structure_after_r2SCAN": {"cell_angstrom": [10.5, 10.5, 28.0], "elements": "Si Si O O Si O O Si O Si Si Si O O O O Si Si O O O O Si O O O O O Si O Si O O O O O Si O Si O Si O O O O O O O O O Si O Si Si Si Si O Si O O O O O Si Si O O O O O O Si O Hf O Hf O O O O O O O O O Hf O Hf Hf O O O O O O Hf Hf O Hf Hf O O O O O O Hf Hf O Hf Hf Hf O O Hf O Hf O O Hf O Hf O O Hf Hf O Hf O O O O O O Hf O O O O Hf O Hf O O O Dy O O Dy O Zr O O O Zr", "tags": "01100001000110100010110101011010010101101011100000010111000111101101010122212111112121121221121211112112222111212221222222221211222111221122111111111111111", "positions_angstrom": [[4.136, 7.156, 6.38], [8.131, 7.979, 13.07], [5.274, 2.636, 10.249], [8.192, 3.64, 8.698], [0.783, 10.255, 6.032], [3.46, 0.611, 9.064], [5.888, 6.121, 8.598], [4.022, 6.256, 11.714], [10.328, 5.417, 7.976], [1.398, 2.364, 6.525], [1.23, 7.497, 5.951], [5.485, 9.016, 14.402], [10.061, 10.025, 11.52], [1.045, 3.868, 6.101], [2.687, 2.756, 10.27], [9.166, 0.664, 8.897], [3.33, 0.616, 7.456], [4.938, 7.411, 8.995], [4.794, 7.789, 15.242], [4.761, 0.127, 6.917], [6.016, 10.19, 15.378], [8.169, 8.26, 11.466], [5.347, 4.935, 7.576], [3.041, 0.415, 11.652], [4.253, 4.158, 8.485], [4.718, 6.191, 13.172], [7.31, 9.97, 7.133], [1.157, 6.176, 9.988], [9.654, 8.619, 10.912], [4.71, 5.647, 6.26], [8.601, 3.366, 10.239], [0.608, 2.029, 7.906], [0.932, 1.259, 5.396], [1.106, 0.654, 9.999], [3.703, 7.352, 7.938], [3.956, 4.835, 11.005], [5.804, 9.42, 7.201], [5.963, 3.5, 12.613], [9.125, 4.984, 12.636], [8.168, 1.87, 6.751], [10.472, 1.518, 9.296], [9.794, 10.191, 6.628], [5.674, 0.907, 12.148], [6.647, 8.296, 13.583], [2.497, 6.612, 12.249], [0.265, 6.257, 5.507], [1.03, 7.616, 7.58], [5.348, 8.243, 6.133], [2.071, 10.156, 7.05], [5.714, 8.797, 8.705], [7.937, 3.423, 7.124], [10.102, 2.77, 10.23], [8.584, 0.428, 7.375], [2.589, 1.136, 10.282], [4.036, 3.615, 9.978], [1.029, 6.342, 11.594], [6.418, 3.913, 6.948], [10.377, 4.962, 6.414], [2.784, 7.264, 5.523], [4.507, 7.32, 10.573], [0.244, 7.723, 11.838], [8.588, 4.736, 11.1], [7.686, 2.251, 10.97], [0.256, 6.779, 8.745], [4.232, 0.513, 12.747], [0.23, 5.227, 12.442], [2.973, 2.084, 6.827], [9.777, 7.902, 9.432], [0.846, 8.879, 5.18], [8.583, 3.985, 13.729], [8.918, 4.305, 6.17], [6.19, 2.345, 11.559], [3.223, 0.6, 22.485], [9.843, 7.597, 21.022], [5.709, 2.348, 20.722], [8.236, 5.911, 18.291], [5.707, 5.847, 20.729], [4.321, 4.123, 18.799], [5.042, 4.003, 15.273], [7.17, 7.826, 18.112], [1.558, 5.777, 16.773], [1.568, 7.622, 14.876], [0.458, 9.346, 20.729], [9.688, 2.378, 16.931], [0.456, 5.848, 20.735], [3.131, 6.398, 14.77], [0.685, 0.606, 14.86], [1.93, 2.348, 22.114], [5.582, 0.633, 17.111], [8.472, 4.096, 22.49], [8.433, 2.353, 20.526], [4.319, 9.532, 13.397], [1.722, 9.418, 16.784], [3.186, 2.355, 20.53], [7.145, 0.325, 18.283], [9.843, 4.098, 21.019], [2.901, 2.387, 18.441], [2.486, 4.613, 14.383], [0.306, 4.149, 17.218], [8.276, 2.303, 18.366], [5.708, 9.347, 20.726], [9.625, 7.562, 18.853], [9.59, 0.614, 18.884], [3.184, 9.346, 20.533], [3.221, 4.097, 22.488], [8.43, 5.847, 20.533], [1.929, 5.846, 22.118], [2.904, 9.483, 18.426], [4.383, 7.351, 18.906], [8.542, 9.33, 18.446], [1.929, 9.346, 22.117], [0.413, 0.604, 16.732], [8.472, 0.6, 22.48], [8.47, 7.598, 22.492], [7.178, 9.346, 22.114], [4.026, 5.939, 16.749], [9.846, 0.598, 21.013], [6.031, 4.096, 22.539], [3.18, 5.847, 20.532], [7.18, 2.348, 22.11], [3.22, 7.597, 22.487], [4.596, 0.598, 21.015], [6.033, 0.6, 22.54], [0.78, 4.096, 22.546], [2.846, 5.846, 18.441], [7.178, 5.846, 22.117], [6.672, 5.764, 16.747], [5.663, 4.032, 17.244], [0.783, 0.599, 22.54], [0.78, 7.6, 22.549], [6.03, 7.598, 22.542], [6.783, 2.364, 16.924], [4.539, 9.333, 17.299], [4.321, 0.723, 18.896], [4.592, 4.097, 21.014], [8.432, 9.344, 20.531], [1.735, 4.099, 18.712], [1.845, 7.642, 18.488], [0.458, 2.349, 20.726], [4.593, 7.595, 21.016], [1.778, 0.743, 18.422], [5.409, 7.451, 17.191], [9.557, 5.804, 16.822], [1.769, 2.706, 16.554], [9.696, 9.37, 16.806], [6.559, 4.901, 13.99], [9.611, 4.124, 18.854], [7.17, 4.134, 18.632], [0.544, 9.535, 13.422], [8.271, 6.337, 13.146], [0.602, 7.671, 16.8], [4.236, 2.229, 16.871], [9.223, 8.672, 13.994], [3.701, 1.539, 13.861], [3.28, 2.98, 15.082]]}, "notes_on_the_results": {"known_limit": "Where our DFT code holds a lanthanide's 4f shell in the core, it uses pslibrary's PAW files with an added f projector. That projector was set by agreement with VASP, so a repeat in VASP isn't wholly independent. "}, "run_times": ["melt and quench of 2 cells with the learned potential PET-MAD, 64 runs (155 atoms): 1,913 to 5,503 s each on 4 vCPUs (AMD EPYC, Intel Xeon).", "r²SCAN relaxation in our DFT code, 128 runs (155 atoms): 96 to 713 s each on 16 vCPUs (AMD EPYC, Intel Xeon).", "HSE06 single point in our DFT code, 4 runs (155 atoms): 552 to 812 s each on 16 vCPUs (AMD EPYC)."]}